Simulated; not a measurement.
{"formula": "Zr4Ti3", "space_group": "P6_3/m", "property": "relaxed structure and formation energy", "method": {"name": "r²SCAN", "program": "dft", "known_error": "On alloys and other crystals with few anions or none in our tests, it missed measured formation enthalpies by 0.05 eV per atom and volumes by 1.5% on average. Its competing phases and elements may have used any of our builds. Put on one zero, their energies agreed within 0.13 meV per atom in nine of ten, but about one magnetic run in fifty ended in another state."}, "notes": ["A learned potential took the relaxation's first steps, and DFT finished it. No distortion of lower symmetry was looked for, except any that an order of spins or orbitals brings, so the crystal may be unstable against one.", "The hull is built from a list of measured and predicted phases of these elements, in the same method. Most of those were relaxed by a learned potential and then loosely by DFT, which in a few left the potential's cell as it was.", "In our tests the cohesive energies of 22 transition metals missed by 0.4 eV per atom on average, and a compound carries its elements' errors in proportion.", "The states at the Fermi level are averaged over about 0.1 eV.", "A label such as Zr1 counts that element's sites, in the structure's order.", "The formation energy is relative to ω-Zr (lower in r²SCAN than its usual form) and ω-Ti (lower in r²SCAN than its usual form)."], "structure": {"cell": {"a": 8.267, "c": 4.924}, "sites": [["Zr", "2c", "1/3", "2/3", 0.25], ["Zr", "6h", 0.045, 0.2479, 0.25], ["Ti", "6h", 0.4884, 0.3914, 0.25]], "relaxed_in": "r²SCAN", "before_relaxation": {"source": "a calculated one from the Open Quantum Materials Database", "space_group": "P6_3/m", "cell": {"a": 8.226, "c": 4.941}, "sites": [["Zr", "2c", "1/3", "2/3", 0.25], ["Zr", "6h", 0.0451, 0.2481, 0.25], ["Ti", "6h", 0.4907, 0.3917, 0.25]]}}, "values": {"formation_energy_eV_per_atom": 0.053, "energy_above_hull_meV_per_atom": 53, "cohesive_energy_eV_per_atom": 5.21, "band_gap_eV": 0.0, "states_at_fermi_level_per_eV_per_atom": 0.99, "unenhanced_sommerfeld_coefficient_mJ_per_K2_per_mol_of_atoms": 2.33, "density_g_per_cm3": 5.79, "volume_Å3_per_atom": 20.82, "magnetic_order": "none", "dimensions_of_bonding": 3, "is_polar": false, "nearest_neighbours_Å": {"Zr–Ti": 2.95}, "neighbours": {"Zr1": "9 Ti (6 at 3.03 and 3 at 3.12 Å) and 3 Zr at 3.07 Å [anticuboctahedron]", "Zr2": "5 Ti at 2.95 to 3.24 Å and 7 Zr (1 at 3.07, 4 at 3.10 and 2 at 3.28 Å) [anticuboctahedron]", "Ti": "8 Zr at 2.95 to 3.24 Å and 4 Ti (2 at 3.00 and 2 at 3.05 Å) [anticuboctahedron]"}, "lowest_mixture_of_other_formulas": [{"formula": "Zr", "share_of_atoms": 0.571}, {"formula": "Ti", "share_of_atoms": 0.429}], "energy_above_that_mixture_meV_per_atom": 53}, "notes_on_the_results": {"notes": ["Another structure of this formula, one from OQMD in space group P6_3/m too, lies 4 meV per atom below the crystal, which counts as a tie, and has nearly the same volume.", "No lower state came from starting with parallel or opposed spins."]}, "run_times": {"relaxation_and_ground_state": ["The learned potential PET-MAD, first guess at the structure, which DFT may not use (14 atoms): 10 s on 4 vCPUs (AMD EPYC).", "r²SCAN single point, 4 runs (14 atoms): from 11 s (200 k-points, light settings) to 17 s (288 k-points, light settings) on 4 vCPUs (AMD EPYC), summing to 56 s.", "r²SCAN single point, 16 runs: from 8 s (14 atoms, 175 k-points, spin-polarised, light settings) to 72 s (28 atoms, 144 k-points, spin-polarised, light settings) on 16 vCPUs (AMD EPYC), summing to 5.2 min.", "r²SCAN relaxation (14 atoms, 200 k-points, 6 steps): 12 s on 16 vCPUs (AMD EPYC).", "r²SCAN single point with band energies (14 atoms, 200 k-points, bands at 108 k-points): 13 s on 16 vCPUs (AMD EPYC).", "Together these used 94 vCPU-minutes."]}}